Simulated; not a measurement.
{"material": "amorphous Al₀.₇Mg₀.₃O₁.₃₅ on GaSb", "family": "amorphous insulators on silicon, germanium and other cubic channels", "design": {"channel": "GaSb", "host": "Al", "guest": "Mg", "share": 0.3, "nitrogen": 0}, "what": "one cell of amorphous Al₀.₇Mg₀.₃O₁.₃₅", "formula": "Al38Mg16O73", "method": "Quenched from the melt with the learned potential PET-MAD, which also gave the vibrations, and relaxed with its cell in r²SCAN (our DFT code). The gap with vibrations is from one snapshot, so its difference from the gap at rest is noisy. A gap is at Γ. It passes over one filled level for every 20 anions, and up to as many empty ones that are spread over fewer than ten atoms. Our DFT code is version 0.2.0, and VASP is version 6.6.1, in our patched build r10. PET-MAD gives forces in two ways, as the gradient of its energy and by a quicker direct prediction, which needn't agree with it. This cell was quenched with the gradient, and the glasses in the method's own check against measurements with the direct forces. The optical permittivity is from r²SCAN in VASP.", "check_against_measurements": {"summary": "This method failed its check, against internal photoemission from one group on 12 channels and photoemission from seven groups on silicon. Between channels, a change in the insulator's conduction edge over the channel's valence edge was 0.68 eV off (root mean square), where 0.5 was allowed and predicting no change gives 0.70. A change of insulator was 0.69 eV off for electrons, against 0.64, and 0.87 for holes, against 0.92. Without silica, both were about twice as far off as predicting no change. Against internal photoemission, the conduction edges of insulators other than silica lay 0.5 eV too low on silicon, on average, and 0.5 eV too high on germanium. Barriers for holes were 0.7 eV too high on average, and Al₂O₃'s and HfO₂'s on silicon 0.9 to 2.3 eV too high. Nine of the alloy channels weren't compared, SiGe among them. The channel's gap, which the barrier for electrons subtracts, is unchecked, as are the density, the permittivity and the bonds.", "properties": {}}, "caveats": ["By our own rule, a cell is partly crystallised if its cations' strongest Bragg peak is over half a perfect crystal's. Glassy ones have 0.15 to 0.4 of it, and some lie between.", "The hybrid's gaps of these glasses can miss those of real films by about 2 eV either way. Silica's is 9.9 eV against a measured 8.9 (Afanas'ev and Stesmans, 2000)."], "quench_ps": 13.8, "partly_crystallised": false, "density_g_cm3": 2.953, "optical_permittivity_zz": 2.707, "gap_ev": {"r2scan": 4.076, "hse06": 5.13, "dielectric_dependent_pbe0": 7.049, "dielectric_dependent_pbe0_with_vibrations": 6.572}, "cations": {"Al": {"anions_around": 4.342, "median_bond_angstrom": 1.789}, "Mg": {"anions_around": 4.375, "median_bond_angstrom": 1.999}}, "largest_force_left_ev_angstrom": 0.017, "structure_from_learned_potential": {"lattice_angstrom": [[11.341, 0.0, 0.0], [0.0, 11.341, 0.0], [0.0, 0.0, 11.341]], "sites_fractional": [["Mg", 0.4179, 0.5527, 0.4684], ["O", 0.9748, 0.1618, 0.563], ["O", 0.3256, 0.9429, 0.4283], ["O", 0.381, 0.2071, 0.9971], ["O", 0.918, 0.7171, 0.1852], ["O", 0.8945, 0.389, 0.5083], ["O", 0.4298, 0.7595, 0.9085], ["Al", 0.5154, 0.6334, 0.8683], ["O", 0.2067, 0.7696, 0.9985], ["Mg", 0.4852, 0.101, 0.7183], ["O", 0.5251, 0.5221, 0.2319], ["O", 0.3873, 0.3839, 0.3842], ["O", 0.817, 0.253, 0.6836], ["O", 0.9041, 0.0375, 0.8382], ["Al", 0.7924, 0.8886, 0.5207], ["O", 0.7698, 0.8671, 0.8195], ["Al", 0.4824, 0.2601, 0.3484], ["Al", 0.5075, 0.4024, 0.1373], ["Mg", 0.0991, 0.6796, 0.8699], ["Mg", 0.71, 0.2368, 0.2847], ["O", 0.7676, 0.9044, 0.092], ["Al", 0.2953, 0.4241, 0.2563], ["Mg", 0.7524, 0.9913, 0.9427], ["Al", 0.0565, 0.1167, 0.4482], ["Al", 0.116, 0.9192, 0.2802], ["Mg", 0.301, 0.0553, 0.0303], ["Al", 0.6656, 0.637, 0.6182], ["Mg", 0.8575, 0.087, 0.6657], ["O", 0.8398, 0.2979, 0.1735], ["Al", 0.9245, 0.0877, 0.2066], ["Al", 0.9688, 0.3126, 0.623], ["Al", 0.6483, 0.84, 0.7348], ["Mg", 0.0408, 0.3176, 0.1823], ["O", 0.6556, 0.7157, 0.2435], ["Mg", 0.6471, 0.5507, 0.355], ["Mg", 0.2555, 0.3547, 0.5179], ["Al", 0.9089, 0.8487, 0.1018], ["O", 0.9383, 0.425, 0.7501], ["O", 0.1745, 0.993, 0.6078], ["O", 0.2798, 0.5312, 0.5655], ["Al", 0.3953, 0.9916, 0.2836], ["O", 0.8036, 0.8524, 0.3721], ["Al", 0.2732, 0.3277, 0.9984], ["O", 0.6077, 0.2177, 0.4342], ["Mg", 0.0674, 0.6132, 0.3123], ["O", 0.667, 0.1424, 0.0011], ["Al", 0.2998, 0.6962, 0.2763], ["O", 0.0334, 0.1635, 0.2956], ["O", 0.2459, 0.3905, 0.8551], ["O", 0.6902, 0.7949, 0.5895], ["Al", 0.8921, 0.5791, 0.7842], ["Al", 0.2247, 0.167, 0.3003], ["O", 0.5963, 0.6917, 0.7517], ["Al", 0.3533, 0.8042, 0.041], ["Al", 0.4064, 0.8685, 0.7952], ["O", 0.1821, 0.5951, 0.7467], ["O", 0.585, 0.6041, 0.0046], ["O", 0.4015, 0.7071, 0.1543], ["O", 0.3917, 0.9357, 0.1228], ["Al", 0.0713, 0.89, 0.5613], ["O", 0.7218, 0.0255, 0.547], ["O", 0.9944, 0.557, 0.9301], ["Al", 0.5394, 0.2273, 0.9609], ["Al", 0.7943, 0.2308, 0.038], ["O", 0.5312, 0.2396, 0.8075], ["O", 0.3758, 0.71, 0.4094], ["O", 0.3524, 0.4113, 0.1109], ["O", 0.2238, 0.0244, 0.2381], ["Al", 0.7031, 0.4802, 0.9847], ["Al", 0.7806, 0.3751, 0.7753], ["Mg", 0.2307, 0.2579, 0.7382], ["O", 0.0399, 0.5903, 0.4889], ["O", 0.0955, 0.9005, 0.7971], ["O", 0.1191, 0.311, 0.0255], ["O", 0.7551, 0.5324, 0.8474], ["Al", 0.9291, 0.8668, 0.7978], ["O", 0.1286, 0.0304, 0.0098], ["O", 0.1955, 0.3118, 0.2611], ["Al", 0.153, 0.6199, 0.5924], ["O", 0.0555, 0.9602, 0.4199], ["Al", 0.895, 0.5412, 0.5043], ["O", 0.3714, 0.3535, 0.6581], ["O", 0.4455, 0.5119, 0.798], ["Al", 0.5079, 0.375, 0.7323], ["O", 0.7856, 0.0871, 0.2678], ["O", 0.649, 0.4042, 0.6785], ["O", 0.211, 0.1683, 0.4593], ["Mg", 0.7258, 0.3311, 0.5285], ["O", 0.3144, 0.1145, 0.7006], ["Al", 0.551, 0.6524, 0.1509], ["O", 0.1154, 0.1539, 0.8152], ["O", 0.7739, 0.5164, 0.1184], ["Al", 0.1955, 0.0237, 0.7615], ["O", 0.5772, 0.3772, 0.0023], ["O", 0.3777, 0.8227, 0.6546], ["Al", 0.0183, 0.1061, 0.9271], ["O", 0.9848, 0.4799, 0.2247], ["O", 0.8252, 0.5942, 0.3716], ["O", 0.2338, 0.5575, 0.2859], ["O", 0.1692, 0.7689, 0.5476], ["O", 0.8145, 0.59, 0.6281], ["O", 0.4661, 0.0789, 0.5505], ["O", 0.3827, 0.1512, 0.3046], ["O", 0.9625, 0.7144, 0.7627], ["O", 0.1251, 0.3409, 0.6294], ["Al", 0.3078, 0.0607, 0.5438], ["Al", 0.3218, 0.8113, 0.5143], ["O", 0.9905, 0.946, 0.1917], ["Al", 0.5922, 0.0622, 0.4658], ["Al", 0.1254, 0.8903, 0.9513], ["O", 0.3026, 0.9577, 0.8726], ["Al", 0.8321, 0.441, 0.2457], ["O", 0.554, 0.2793, 0.2131], ["O", 0.7251, 0.3969, 0.35], ["O", 0.7903, 0.339, 0.9309], ["Mg", 0.9341, 0.5773, 0.0839], ["O", 0.1653, 0.7738, 0.2748], ["O", 0.5427, 0.9463, 0.78], ["Mg", 0.696, 0.9418, 0.2476], ["O", 0.9778, 0.832, 0.9658], ["Mg", 0.0653, 0.4077, 0.8811], ["Al", 0.2983, 0.4875, 0.7311], ["O", 0.5809, 0.5724, 0.5084], ["O", 0.5507, 0.9863, 0.3319], ["Al", 0.8028, 0.7235, 0.2905], ["O", 0.9229, 0.9041, 0.6159], ["O", 0.9192, 0.1352, 0.049]]}, "structure_after_r2scan": {"lattice_angstrom": [[11.089, 0.063, -0.344], [0.063, 11.829, -0.404], [-0.344, -0.404, 11.095]], "sites_fractional": [["Mg", 0.412, 0.5439, 0.4573], ["O", 0.9847, 0.1589, 0.5812], ["O", 0.3427, 0.9346, 0.4406], ["O", 0.3865, 0.2036, 0.9823], ["O", 0.8964, 0.7202, 0.1678], ["O", 0.8998, 0.3957, 0.4976], ["O", 0.4308, 0.7638, 0.9078], ["Al", 0.5194, 0.6408, 0.859], ["O", 0.1978, 0.7926, 0.9956], ["Mg", 0.5025, 0.1018, 0.7306], ["O", 0.5062, 0.5244, 0.2305], ["O", 0.3814, 0.3721, 0.3794], ["O", 0.8113, 0.2685, 0.6579], ["O", 0.8954, 0.1456, 0.8726], ["Al", 0.7938, 0.8863, 0.5204], ["O", 0.7853, 0.9058, 0.7992], ["Al", 0.4748, 0.2497, 0.3376], ["Al", 0.4916, 0.399, 0.1424], ["Mg", 0.1106, 0.6756, 0.8856], ["Mg", 0.7079, 0.239, 0.2608], ["O", 0.744, 0.9026, 0.0819], ["Al", 0.272, 0.404, 0.257], ["Mg", 0.7074, 0.988, 0.9415], ["Al", 0.0753, 0.0873, 0.4825], ["Al", 0.1082, 0.8986, 0.2831], ["Mg", 0.3249, 0.0558, 0.0266], ["Al", 0.6675, 0.646, 0.6157], ["Mg", 0.8567, 0.115, 0.6859], ["O", 0.8272, 0.3042, 0.1547], ["Al", 0.9321, 0.0809, 0.2195], ["Al", 0.9674, 0.314, 0.6127], ["Al", 0.6513, 0.849, 0.7284], ["Mg", 0.02, 0.3094, 0.1676], ["O", 0.641, 0.7055, 0.249], ["Mg", 0.6446, 0.5569, 0.3498], ["Mg", 0.2516, 0.3462, 0.5113], ["Al", 0.889, 0.8469, 0.0918], ["O", 0.9362, 0.4264, 0.7496], ["O", 0.1698, 0.9967, 0.6063], ["O", 0.282, 0.5227, 0.5642], ["Al", 0.3916, 0.9862, 0.2881], ["O", 0.7985, 0.8536, 0.3657], ["Al", 0.2694, 0.3112, 0.9855], ["O", 0.6109, 0.2187, 0.4242], ["Mg", 0.0653, 0.6021, 0.32], ["O", 0.6695, 0.1475, 0.9952], ["Al", 0.2914, 0.6802, 0.2704], ["O", 0.0423, 0.134, 0.3296], ["O", 0.2498, 0.389, 0.8552], ["O", 0.6908, 0.7949, 0.5833], ["Al", 0.8938, 0.5756, 0.7905], ["Al", 0.2057, 0.148, 0.3071], ["O", 0.6114, 0.7055, 0.7581], ["Al", 0.3511, 0.8077, 0.0417], ["Al", 0.4191, 0.874, 0.8051], ["O", 0.1916, 0.5939, 0.7544], ["O", 0.5768, 0.603, 0.0004], ["O", 0.3843, 0.7036, 0.1473], ["O", 0.3983, 0.9344, 0.1246], ["Al", 0.0801, 0.8759, 0.5651], ["O", 0.7341, 0.0241, 0.5553], ["O", 0.0074, 0.5584, 0.9378], ["Al", 0.545, 0.2385, 0.9603], ["Al", 0.8153, 0.2204, 0.0011], ["O", 0.5411, 0.2495, 0.8036], ["O", 0.3746, 0.7, 0.4085], ["O", 0.3314, 0.393, 0.1141], ["O", 0.22, 0.9972, 0.258], ["Al", 0.6905, 0.4768, 0.9822], ["Al", 0.7777, 0.3797, 0.7684], ["Mg", 0.2381, 0.2503, 0.727], ["O", 0.0428, 0.5958, 0.4965], ["O", 0.0823, 0.9229, 0.7988], ["O", 0.1079, 0.299, 0.0073], ["O", 0.7588, 0.5357, 0.8568], ["Al", 0.9346, 0.8501, 0.784], ["O", 0.1462, 0.0469, 0.0167], ["O", 0.175, 0.292, 0.2661], ["Al", 0.1667, 0.6227, 0.599], ["O", 0.0518, 0.9363, 0.4253], ["Al", 0.8973, 0.5429, 0.5041], ["O", 0.367, 0.3451, 0.6564], ["O", 0.4502, 0.5162, 0.7878], ["Al", 0.5096, 0.3749, 0.728], ["O", 0.7868, 0.0922, 0.2659], ["O", 0.6437, 0.4091, 0.6707], ["O", 0.2268, 0.1571, 0.4743], ["Mg", 0.7208, 0.3444, 0.5139], ["O", 0.3285, 0.1044, 0.7083], ["Al", 0.5348, 0.643, 0.1479], ["O", 0.1383, 0.1587, 0.8224], ["O", 0.7633, 0.5199, 0.1211], ["Al", 0.2011, 0.0285, 0.7675], ["O", 0.5619, 0.3851, 0.0069], ["O", 0.4168, 0.8305, 0.655], ["Al", 0.0468, 0.1522, 0.9503], ["O", 0.9814, 0.4756, 0.2198], ["O", 0.8278, 0.6019, 0.3705], ["O", 0.2316, 0.544, 0.2862], ["O", 0.1908, 0.7669, 0.5654], ["O", 0.8144, 0.5881, 0.6305], ["O", 0.4854, 0.0877, 0.5583], ["O", 0.3711, 0.1417, 0.294], ["O", 0.9676, 0.7044, 0.7739], ["O", 0.1265, 0.3443, 0.6296], ["Al", 0.3271, 0.0562, 0.5501], ["Al", 0.3404, 0.8079, 0.5158], ["O", 0.9829, 0.9381, 0.1876], ["Al", 0.6063, 0.0742, 0.4674], ["Al", 0.1093, 0.9111, 0.9593], ["O", 0.31, 0.9593, 0.8702], ["Al", 0.8246, 0.4388, 0.2367], ["O", 0.5385, 0.274, 0.202], ["O", 0.7169, 0.403, 0.3388], ["O", 0.771, 0.3432, 0.9216], ["Mg", 0.9222, 0.5727, 0.0816], ["O", 0.1526, 0.7544, 0.2742], ["O", 0.5591, 0.953, 0.8099], ["Mg", 0.6968, 0.9507, 0.2472], ["O", 0.9627, 0.8522, 0.9585], ["Mg", 0.0707, 0.413, 0.8723], ["Al", 0.2961, 0.4777, 0.7294], ["O", 0.5786, 0.5739, 0.505], ["O", 0.5533, 0.9917, 0.3343], ["Al", 0.7942, 0.7217, 0.2849], ["O", 0.9315, 0.8724, 0.6136], ["O", 0.9542, 0.1536, 0.0873]]}, "run_times": ["r²SCAN and HSE06 on the channel's crystal in our DFT code (8 atoms): 64 s on 16 vCPUs (AMD EPYC).", "melt and quench of the insulator on the channel with PET-MAD, 10 runs (288 atoms): 866 to 2,105 s each on 16 vCPUs (AMD EPYC, Intel Xeon).", "r²SCAN relaxation of the stack in our DFT code, 10 runs (288 atoms): 220 to 825 s each on 16 vCPUs (AMD EPYC, Intel Xeon).", "melt, quench and vibrations of the glass with PET-MAD, on its energy's gradient, 6 runs (127 atoms): 3,859 to 5,765 s each on 4 vCPUs (AMD EPYC).", "r²SCAN relaxation of the glass in our DFT code, 6 runs (127 atoms): 131 to 364 s each on 16 vCPUs (AMD EPYC, Intel Xeon).", "levels of the glass in our DFT code, once with HSE06 and twice with dielectric-dependent PBE0, 6 runs (127 atoms): 166 to 451 s each on 16 vCPUs (AMD EPYC, Intel Xeon)."]}